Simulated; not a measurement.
{"formula": "Sc6TiS8", "space_group": "Fm-3m", "property": "plasma frequency and Fermi velocity", "method": {"name": "r²SCAN", "program": "The DFT code and BoltzTraP2 26.3.1", "known_error": "In our tests on 28 metals, its plasma frequencies missed the measured ones by 13% in the median and were mostly too high, most of all in the magnets Fe and FeSn, at 1.7 and 2.6 times the measured."}, "notes": ["BoltzTraP2 interpolated the bands from 1710 irreducible k-points. The sums over the Fermi surface are at 300 K, without spin–orbit coupling, averaged over magnetic domains. The plasma frequency is Drude's, unscreened. All electrons are taken to have one mean free path λ, which isn't calculated. Correlations that make electrons heavier are left out.", "These are the figures of the magnetic order that is given, and can change much with that order.", "The remaining notes are on the crystal's structure and ground state.", "Without a U, r²SCAN can turn an insulating sulfide or selenide with moments into a metal, as r²SCAN did GaV₄S₈ in our tests, though most such metals had no gap in HSE06 either.", "r²SCAN can give a metal moments that are too large, or that the real one lacks, and can choose the wrong order."], "structure": {"cell": {"a": 10.346}, "sites": [["Sc", "24d", 0, 0.25, 0.25], ["Ti", "4a", 0, 0, 0], ["S", "8c", 0.25, 0.25, 0.25], ["S", "24e", 0.2478, 0, 0]], "relaxed_in": "r²SCAN", "starting_structure": "a calculated one from the Alexandria database"}, "values": {"plasma_frequency_eV": 2.63, "rms_fermi_velocity_1e5_m_per_s": 3.56, "resistivity_times_mean_free_path_1e-16_ohm_m2": 29.3}, "ground_state": {"method": "r²SCAN", "program": "dft", "energy_above_hull_meV_per_atom": 22, "magnetic_order": "antiferromagnetic"}, "notes_on_the_results": {"notes": ["On their own k-mesh, these sums have 0.39 states per eV and atom at the Fermi level."]}, "run_times": {"this_property": ["r²SCAN single point with band energies, 15 runs (30 atoms, 216 k-points, spin-polarised): from 47 s (bands at 24 k-points) to 3.1 min (bands at 320 k-points) on 16 vCPUs (AMD EPYC), summing to 35 min.", "BoltzTraP2, band interpolation and Boltzmann transport, 6 runs (30 atoms): from 3 s (30 bands, 24 irreducible k-points) to 29 s (30 bands, 1,710 irreducible k-points) on 4 vCPUs (Intel Xeon), summing to 55 s.", "Together these used 9.5 vCPU-hours."]}}